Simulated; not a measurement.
{"formula": "Ga2Se3", "space_group": "Cc", "property": "point defect", "of": {"defect": "Fe on Ga's site", "site": ["Ga", "4a", 0.032, 0.2514, 0.5036]}, "method": {"name": "r²SCAN supercell at one k-point, searched from several starting structures in PBEsol, corrected for its size, and set against HSE06's band edges", "program": "VASP 6.6.1, with our DFT code for the band edges and the permittivity, and pydefect 0.10.1 for the correction", "known_error": "Twenty-nine levels of Ti to Cu, nearly all in tetrahedral semiconductors, were 0.2 eV from measured ones on average, but both in gaps of over 3.5 eV were 0.8 too high; formation energies were 0.5 eV off for Schottky and Frenkel pairs, nearly all in halides, and a like calculation of neutral oxygen vacancies was 0.8 eV off."}, "notes": ["Where Fe has a partly filled d or f shell, its levels are less sure, since r²SCAN misplaces such a shell.", "The remaining notes are on the crystal's structure and ground state.", "The gap in r²SCAN is typically 20 to 30% too narrow, by our tests."], "caution": "Some of these results are doubtful; see the notes after them.", "values": {"host_band_gap_eV": 2.11, "stable_charges": [0, -1], "transition_levels": [{"charges": "0/-1", "above_valence_band_eV": 1.07, "below_conduction_band_eV": 1.04}], "formation_energy_with_fermi_level_at_valence_band_top_eV": {"+1": 0.71, "0": 0.39, "-1": 1.46, "-2": 3.86}, "formation_energy_with_fermi_level_in_mid_gap_eV": 0.39, "growth_for_these_energies": {"favours_the_defect": "most", "chemical_potentials_from_elements_at_0_K_eV": {"Fe": -0.96, "Ga": -1.76}, "in_equilibrium_with": ["elemental Se", "solid Fe₄Se₅ from our own calculations"]}, "unpaired_electrons": {"0": 5, "-1": 4}, "capture_of_a_carrier": {"charge_before": -1, "captures": "hole", "zero_phonon_line_eV": 1.07, "relaxation_energy_eV": 0.19, "mean_phonon_energy_meV": 25, "huang_rhys_factor": 7.4, "classical_barrier_to_nonradiative_capture_eV": 1.03, "emission_peak_if_radiative_eV": 0.88, "emission_width_at_300_K_eV": 0.24}}, "structure": {"cell": {"a": 6.727, "b": 11.829, "c": 6.696, "beta": 108.6}, "sites": [["Ga", "4a", 0, 0.085, 0], ["Ga", "4a", 0.032, 0.2514, 0.5036], ["Se", "4a", 0.1342, 0.4146, 0.3631], ["Se", "4a", 0.145, 0.2565, 0.8898], ["Se", "4a", 0.1617, 0.0782, 0.3849]], "relaxed_in": "r²SCAN", "starting_structure": "a measured one from the Crystallography Open Database"}, "ground_state": {"method": "r²SCAN", "program": "our DFT code", "energy_above_hull_meV_per_atom": 0, "magnetic_order": "none"}, "notes_on_the_results": {"notes": ["Charges from +3 to −3 were calculated, in a supercell of 50 atoms whose images lie 10.9 Å apart. There, at one mean-value k-point, away from Γ, VASP relaxed 35 defect structures with PBEsol, and then, with r²SCAN, the best at each charge that the defect held. A relaxation stops, often at its first step in the second functional, once it is predicted to gain under 4 meV more in the first or 8 meV in the second, and that gain is counted. One that runs out of steps may have up to 50 meV left. The size correction (after Kumagai and Oba) uses a static permittivity of 9.5 to 12.0 by axis. Of two sites it is on the one that is lowest at a charge of −1, by 0.04 eV in PBEsol. Its other charges were started only there, and on another site its levels may differ.", "Aligned by the mean electrostatic potential, HSE06's valence-band top lies 0.29 eV below r²SCAN's, and its conduction-band bottom 0.22 eV above r²SCAN's, whose gap is 1.60 eV with the supercell's settings. Unless it is said below, a deep level stays put while those edges move, so its depth changes by that edge's shift.", "No positive state was found to be stable in the gap (though the crossing (+1/0) lies only 0.32 eV inside the valence band).", "At a charge of −1, with four unpaired electrons and 92% of the atoms' spin on one Fe, it has 4 Se at 2.37 to 2.47 Å, where Ga had 4 Se at 2.34 to 2.47 Å. At a charge of 0, with five unpaired electrons and 83% of the atoms' spin on one Fe, it has 4 Se at 2.32 to 2.45 Å, where Ga had 4 Se at 2.34 to 2.47 Å.", "At a charge of −1 the defect can capture a hole from the valence-band top, which frees 1.07 eV. The atoms then move, by 2.2 amu^½ Å in mass-weighted distance, and give 0.19 eV to phonons, so the emission peaks at 0.88 eV. Of that relaxation, 0.08 eV is the correction for the cell's size, mostly for the ions' polarisation beyond it. The motion and its forces are only those within the cell. By the forces that set off that motion, the phonons' mean energy is 25 meV, and so the Huang–Rhys factor is 7.4. That makes the band 0.16 eV wide at half its height in the cold, and 0.24 eV at 300 K. The two states' parabolas cross 1.0 eV up, which is the classical barrier to capture without light. Any error in HSE06's gap passes into these energies. Stiff modes rule the phonons' mean energy, so the Huang–Rhys factor is a lower bound. This isn't the light of a transition within Fe's own d or f shells, which wasn't calculated. In our tests in GaN, this method's emission peaks were 0.15 to 0.9 eV too low.", "With the Fermi level at the valence-band top, the formation energy is 2.93 eV at a charge of +3. By these runs that charge is never stable, and in a larger cell the defect may not keep it.", "With the Fermi level less than 0.65 eV below the conduction-band bottom its energy is below zero, so it would form until it had pushed the Fermi level back.", "At a charge of +1, where it isn't stable, the last carriers may be the band's own, which only so small a cell holds near the defect. Only the nearest neighbours are listed, so longer bonds may be left out.", "The remaining notes are on the crystal's structure and ground state.", "Only estimates put some other structures of this formula higher, so one may still be lower. They rest partly on a stored DFT result in VASP's r²SCAN, shifted by a fit to the scale of our DFT code's r²SCAN, and partly on a structure that a learned potential relaxed, and DFT didn't."]}, "run_times": {"this_property": ["Our DFT code, r²SCAN single point (10 atoms, 36 k-points): 5 s on 4 vCPUs (AMD EPYC 9R05).", "Our DFT code, HSE06 single point with band energies (10 atoms, 36 k-points, bands at 1 k-point): 69 s on 16 vCPUs (AMD EPYC).", "Our DFT code, r²SCAN single point with band energies (10 atoms, 80 k-points, bands at 4 k-points): 47 s on 4 vCPUs (Intel Xeon).", "Our DFT code, r²SCAN DFPT Γ-point phonons, permittivity and Born charges with their ground state (10 atoms, 4×4×4 k-mesh, 6×6×6 k-mesh for the density and further k-points of its own for the field's response): 2.1 min on 16 vCPUs (AMD EPYC).", "pydefect, finite-size charge corrections, 40 runs: 1 to 4 s each on 4 vCPUs (AMD EPYC), summing to 95 s.", "Its runs, timed or not, include those on the perfect crystal, and any on an element, but not those behind its hull of competing phases."]}}